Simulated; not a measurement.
{"formula": "CdS", "space_group": "P6_3mc", "property": "piezoelectric response", "method": {"name": "r²SCAN+rVV10, from the Berry phases and stresses of strained cells, the Born charges and the vibrations at Γ, at 0 K, with the response to a field in r²SCAN", "program": "dft", "known_error": "In our tests of r²SCAN on three crystals like wurtzite, d₃₃ was 2 to 20% from the measured one, and a soft crystal's coefficients, or those whose electrons' and atoms' parts largely cancel, can be much further off."}, "notes": ["The coefficients are the independent ones of one domain, in Voigt's notation, with x along a and y in the plane of a and b. e is for a held strain, and d for a free crystal.", "The remaining notes are on the crystal's structure and ground state.", "A crystal with this formula and space group has been made, but this one began from another, predicted structure, and needn't have the same arrangement of atoms.", "The gap in r²SCAN+rVV10 is typically 20 to 30% too narrow, by our tests."], "structure": {"cell": {"a": 4.141, "c": 13.489}, "sites": [["Cd", "2a", 0, 0, 0], ["Cd", "2b", "1/3", "2/3", 0.2502], ["S", "2a", 0, 0, 0.188], ["S", "2b", "1/3", "2/3", 0.4382]], "relaxed_in": "r²SCAN+rVV10", "starting_structure": "a calculated one from the Alexandria database"}, "values": {"largest_longitudinal_e_C_per_m2": 0.45, "largest_longitudinal_d_pC_per_N": 9.5, "largest_shear_d_pC_per_N": 15.1, "size_of_hydrostatic_d_pC_per_N": 0.1, "largest_longitudinal_g_mV_m_per_N": 111, "largest_thickness_coupling_k2_percent": 2.6, "largest_shear_thickness_coupling_k2_percent": 5.4, "largest_clamped_film_e31f_C_per_m2": 0.46, "largest_harvesting_figure_GPa": 2.6, "e_C_per_m2": {"e15": -0.21, "e31": -0.23, "e33": 0.45}, "d_pC_per_N": {"d15": -15.1, "d31": -4.8, "d33": 9.6}, "elastic_constants_GPa": {"C11": 86.0, "C12": 55.9, "C13": 47.5, "C33": 95.0, "C44": 13.8}}, "ground_state": {"method": "r²SCAN+rVV10", "program": "dft", "energy_above_hull_meV_per_atom": 0, "magnetic_order": "none"}, "notes_on_the_results": {"notes": ["The longitudinal e is largest in size along c, at +0.45 C/m². Of that, −0.68 comes from the electrons with the atoms held, and +1.13 from the atoms' shifts, which follow the vibration at 232 cm⁻¹ (78% S and 22% Cd, by kinetic energy).", "A plate's most nearly longitudinal thickness vibration has a coupling k² of up to 2.6%, with the plate's normal along c. Along it, the static permittivity with the cell held is 9.0, and the stiffness against stretching is 95 GPa. A shear thickness vibration's k² is up to 5.4%, with the normal along any direction 31° from c. Its motion is along (x, y, z) = (0.90, 0.00, −0.44) if the normal lies between x and z, with an e of 0.30 C/m² in size and a stiffness at zero field of 19.4 GPa. The static permittivity along that normal is 8.9.", "In a film that its substrate holds in the plane, the transverse coefficient e₃₁,f, which is the charge on its faces for a stretch in the plane, is up to 0.46 C/m² in size, with the film's normal along c. With that normal, e₃₁,f is −0.46 C/m² for any stretch in the plane. Of the −0.46, +0.68 comes from the electrons with the atoms held, and −1.14 from the atoms' shifts, which follow the vibration at 232 cm⁻¹ (78% S and 22% Cd, by kinetic energy). The harvesting figure e₃₁,f²/ε is up to 2.6 GPa, with the normal along c, where the film's relative permittivity is 9.2.", "In size, the largest longitudinal d is 9.5 pC/N, along c. The largest voltage coefficient g of a plate with electrodes on its faces, which is d over the free crystal's permittivity, both along its normal, is 111 mV m/N, along c. The largest shear coefficient of any cut is 15.1 pC/N in size, with the field along any direction normal to c, and the shear in a plane that contains the field. The hydrostatic coefficient, which is the polarisation that an equal pressure on all sides gives, is 0.1 pC/N in size. For a field along the polar axis, in whichever sense gives the larger result, the least of the three principal strain coefficients is −4.8 pC/N."]}, "run_times": {"this_property": ["r²SCAN+rVV10 finite-difference Γ-point phonons with their ground state (8 atoms, 98 k-points): 21 s on 16 vCPUs (AMD EPYC).", "r²SCAN DFPT permittivity and Born charges with their ground state (8 atoms, 98 k-points, 300-point k-mesh for the density and further k-points of its own for the field's response): 57 s on 4 vCPUs (AMD EPYC).", "r²SCAN+rVV10 single point with Berry-phase polarisation, 5 runs (8 atoms, 192 k-points): 36 to 73 s each on 4 vCPUs (AMD EPYC), summing to 4.2 min.", "Together these used 26 vCPU-minutes."]}}